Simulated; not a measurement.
{"formula": "ScF3", "space_group": "Pm-3m", "property": "the elastic constants, and the bulk, shear and Young's moduli, in a hybrid", "method": {"name": "small strains in a hybrid, starting from the crystal as relaxed in r²SCANh", "program": "dft", "run_in": "r²SCANh", "as_run": ["The DFT code strained the relaxed crystal in r²SCANh. Its stresses are corrected for a coarse k-mesh by runs of r²SCAN."], "in_general": "The crystal is strained slightly along each independent direction, in the hybrid that relaxed it and its own magnetic order. Each cell's atoms are relaxed on a coarse k-mesh, and r²SCAN's change of stress on a fine one corrects for that, except in a magnetic or correlated insulator, or where a strain nearly closes r²SCAN's gap. The moduli are Hill's means at 0 K. The DFT code relaxes the crystal and each strained cell's atoms, and gives the stresses. Our own scripts combine them and fit the constants."}, "notes": ["The DFT code strained the relaxed crystal in r²SCANh. Its stresses are corrected for a coarse k-mesh by runs of r²SCAN."], "caution": "Some of these results are doubtful; see the notes after them.", "values": {"bulk_modulus_in_GPa": 100, "shear_modulus_in_GPa": 45, "Young's_modulus_in_GPa": 116}, "structure": {"cell": {"a": 4.024}, "sites": [["Sc", "1a", 0, 0, 0], ["F", "3d", 0.5, 0, 0]], "relaxed_in": "r²SCANh", "starting_structure": "a measured one from the Crystallography Open Database"}, "notes_on_the_results": {"notes": ["Elastic constants in GPa (atoms relaxed under strains of about 1%): C₁₁ = 263, C₁₂ = 19.2, C₄₄ = 19.1.", "A polycrystal, by Hill's mean: bulk modulus 100 GPa, shear modulus 44.5 GPa, Young's modulus 116 GPa, Poisson's ratio 0.31. The crystal is so anisotropic that the mean is only a rough guide, since Reuss's and Voigt's bounds put the shear modulus between 28.9 and 60.2 GPa.", "Held at the hybrid's lattice and not its own, and with its atoms relaxed, r²SCAN gives a bulk modulus of 101 GPa and a shear modulus of 44.0 GPa."]}, "run_times": {"this_calculation": ["r²SCAN relaxation in a fixed cell for the elastic constants, 3 runs (4 atoms, 7×7×7 k-mesh, 1 step): 3 to 7 s each on 4 vCPUs (Intel Xeon), summing to 15 s.", "r²SCANh relaxation in a fixed cell for the elastic constants, 2 runs (4 atoms, 54 k-points, 1 step): 8 to 9 s each on 16 vCPUs.", "r²SCAN single point for the elastic constants, 4 runs (4 atoms): from 1 s (54 k-points) to 2 s (7×7×7 k-mesh) on 4 vCPUs (AMD EPYC), summing to 6 s.", "Together these used 5.9 vCPU-minutes."]}}